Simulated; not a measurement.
{"formula": "V3Sn", "space_group": "Pm-3n", "property": "relaxed structure and ground state", "method": {"name": "r²SCAN+D3", "program": "dft", "in_general": "The crystal is relaxed with density functional theory in a plane-wave PAW code, using r²SCAN+D3, with spin. That is r²SCAN, a meta-GGA functional, with the D3(BJ) correction for dispersion forces. DFT starts from a learned potential's guess (PET-MAD or PET-OMat) where that lies near the starting structure, and from the starting structure too where the guess goes far. A few collinear magnetic orders are tried wherever a moment survives, and the relaxation keeps the starting symmetry unless such an order lowers it. All this is at 0 K, for perfectly ordered crystals, without zero-point energy, spin–orbit coupling or a Hubbard U. D3 adds an attraction between pairs of atoms, whose strength goes by their elements and their numbers of neighbours. It is used with Becke–Johnson damping and without its three-body term. D4 has one, but its pair terms differ too, since they depend on charges and have other fitted numbers. In the binding between layers, chains or molecules, that difference outweighed the triples in about half of 38 crystals that we compared. For some elements the pairs' strength can change abruptly with the number of neighbours, which put steps of up to 75 meV per atom in the energies of their measured crystals as we scaled the cells. Such steps turned up with Cr, Mn, Fe, Co, Ni, Ge, Mo, Tc, Ru, Pd, In, Sn, W, Re, Tl and Pb, though seldom with some of them.", "caveats": ["Grey tin, the reference for Sn, really lies about 0.02 eV per atom below white tin, the metal (Mehl et al., arXiv:2010.07168), and r²SCAN makes that 0.13. So a metal's formation energy can be about 0.1 eV too high for each Sn atom, as our fit to measured intermetallics also finds, with a wide scatter. That changes its energy above competing phases only as far as elemental Sn is one of those competing phases.", "In our tests, without D3, r²SCAN made most magnetic metals' net moments too large, a few by over half. A weak moment can be several times too large, and even a large one may not be real."]}, "notes": ["Grey tin, the reference for Sn, really lies about 0.02 eV per atom below white tin, the metal (Mehl et al., arXiv:2010.07168), and r²SCAN makes that 0.13. So a metal's formation energy can be about 0.1 eV too high for each Sn atom, as our fit to measured intermetallics also finds, with a wide scatter. That changes its energy above competing phases only as far as elemental Sn is one of those competing phases.", "In our tests, without D3, r²SCAN made most magnetic metals' net moments too large, a few by over half. A weak moment can be several times too large, and even a large one may not be real.", "The dispersion term of r²SCAN+D3 can change abruptly with an atom's number of neighbours. As we scaled measured crystals' cells, this put steps of up to 6 meV per atom in the energies of some with Sn. We didn't check this crystal or its elements' references for such a step. One could make its cell and energy wrong."], "values": {"volume_Å3_per_atom": 15.49, "density_g_per_cm3": 7.27, "formation_energy_eV_per_atom": -0.15, "band_gap_eV": 0.0, "magnetic_order": "antiferromagnetic", "net_spin_moment_μB_per_formula_unit": 0.0, "largest_atomic_spin_moment_μB": 1.42}, "structure": {"cell": {"a": 4.986}, "sites": [["V", "6c", 0.25, 0, 0.5], ["Sn", "2a", 0, 0, 0]], "relaxed_in": "r²SCAN+D3", "starting_structure": "a measured one from the Crystallography Open Database", "before_relaxation": {"space_group": "Pm-3n", "cell": {"a": 4.97}, "sites": [["V", "6c", 0.25, 0, 0.5], ["Sn", "2a", 0, 0, 0]]}}, "measured": ["Measured at an unlisted temperature: a = 4.970 Å (Kanematsu, Transactions of the Japan Institute of Metals, 1986; COD 1540204). The relaxed volume is 1.0% larger."], "notes_on_the_results": {"notes": ["Relaxed V₃Sn: space group Pm-3n, 8 atoms in the primitive cell, 15.49 Å³ per atom, 7.27 g/cm³", "Neighbours: V has 10 V (2 at 2.49 and 8 at 3.05 Å) and 4 Sn at 2.79 Å. Sn has 12 V at 2.79 Å [icosahedron].", "Formation energy: −0.150 eV per atom, from bcc V (space group Im-3m) and grey Sn (space group Fd-3m).", "Magnetism: antiferromagnetic, with no net moment. Spins are opposed in all of the V–V pairs at 2.49 Å and in half at 3.05 Å. The spins form alternating (111) layers, 1.4 Å apart. The moments within atomic spheres, whose radii are about 0.4 of each atom's shortest bond and so grow with it, are V ±1.42 μB.", "This is the lowest state found from 17 collinear starts. On one structure close to the final one, rougher runs with fewer k-points give the states these energies in meV per V, by the share of V–V pairs that are opposed: this order (all at 2.49 Å), −50; half at 2.49 Å (0.6 μB on only 2/3 of the V), −3.7; parallel (0.1 μB on V), 0. With each relaxed and with the full k-points, this state lies 35 meV per V below the state without moments.", "This order strains the crystal by up to 0.4% and shifts atoms by up to 0.04 Å, which is averaged out in the structure above.", "Band gap (r²SCAN+D3): none, or under 0.05 eV, as the valence and conduction bands touch or nearly do. They are at most 0.02 eV apart, and the search goes no further. The density of states at the Fermi level, averaged over about 0.1 eV, is 0.16 per eV per atom."]}, "run_times": {"this_calculation": ["r²SCAN+D3 single point, 17 runs (8 atoms): from 4 s (500 k-points, light settings) to 57 s (686 k-points, spin-polarised) on 4 vCPUs (AMD EPYC), summing to 5.2 min.", "r²SCAN+D3 single point, 6 runs (16 atoms, spin-polarised, light settings): from 6 s (128 k-points) to 10 s (250 k-points) on 16 vCPUs, summing to 49 s.", "r²SCAN+D3 relaxation, 5 runs (8 atoms, 500 k-points, spin-polarised): from 6 s (5 steps) to 21 s (6 steps) on 16 vCPUs, summing to 78 s.", "r²SCAN+D3 single point with band energies, 4 runs (8 atoms, 686 k-points, spin-polarised): from 11 s (bands at 31 k-points) to 53 s (bands at 667 k-points) on 16 vCPUs, summing to 1.7 min.", "s-dftd3, D3 dispersion energies at several volumes (8 atoms): 1 s on 4 vCPUs (AMD EPYC).", "Together these used 82 vCPU-minutes."]}}